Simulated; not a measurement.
{"formula": "ZnP2", "space_group": "P4_32_12", "property": "quasiparticle band gap", "method": {"name": "G₀W₀ from r²SCAN, without phonons or spin–orbit coupling, but for the values that name the coupling", "program": "dft", "known_error": "In our tests on 44 semiconductors without heavy atoms, none an oxide, G₀W₀ from r²SCAN missed the measured band gap by 0.15 eV on average, and was more often too wide."}, "notes": ["For the gap with spin–orbit coupling, each band edge is moved as the coupling moves it in r²SCAN.", "The DFT code gives the quasiparticle levels, and our own scripts extrapolate them in plane waves and k-points and interpolate them onto a denser mesh of k-points.", "Coordinates of k are in the reciprocal axes of the conventional cell."], "values": {"band_gap_eV": 2.26, "gap_type": "indirect", "valence_top_at": "near k = (0.38, 0.38, 0)", "conduction_bottom_at": "Γ", "least_direct_gap_eV": 2.39, "least_direct_gap_at": "Γ", "numerical_error_eV": 0.06, "quasiparticle_weight_at_valence_top": 0.77, "quasiparticle_weight_at_conduction_bottom": 0.78, "gap_between_the_same_states_in_r²SCAN_eV": 1.63, "gap_between_the_same_states_with_bare_exchange_eV": 7.2, "band_gap_with_spin_orbit_eV": 2.25, "least_direct_gap_with_spin_orbit_eV": 2.39}, "measured": ["The measured band gap is about 2.22 eV, an indirect gap, at 4.2 K, by optical absorption, on a single crystal, taken here to be of the form with space group P4_32_12 (Rubenstein and Dean, Journal of Applied Physics, 1970).", "The measured least direct gap is 2.46 eV, at an unstated temperature (quoted by Živković et al., Journal of Physics: Condensed Matter, 2019).", "A measured gap includes the effects of vibrations and of spin–orbit coupling, which usually narrow it, and an optical one is lower again by the exciton's binding. Where the gap is indirect, a value that isn't said to be direct or indirect may be the lowest direct gap.", "Measured: band gap 2.18 eV (single crystal, 293 K)."], "structure": {"cell": {"a": 5.059, "c": 18.432}, "sites": [["Zn", "8b", 0.1374, 0.3457, 0.1991], ["P", "8b", 0.0087, 0.0178, 0.374], ["P", "8b", 0.1808, 0.6967, 0.441]], "relaxed_in": "r²SCAN", "starting_structure": "a measured one from the Crystallography Open Database"}, "ground_state": {"method": "r²SCAN", "program": "dft", "energy_above_hull_meV_per_atom": 0, "band_gap_eV": 1.63, "magnetic_order": "none"}, "notes_on_the_results": {"notes": ["On 18 k-points, with the screening and the empty bands cut off at 100 eV, G₀W₀'s gap is an unconverged 2.17 eV. Extrapolating the mesh, from 9 and 18 points, changes that by +0.01 eV. Extrapolating the basis, by runs with harder PAW files and cutoffs of up to 260 eV on a coarser mesh, and by a remainder that is fitted to higher cutoffs in small cells, changes it by +0.08 eV. The numerical error is about ±0.06 eV, mostly from the basis.", "Spin–orbit coupling changes r²SCAN's gap by under 0.02 eV."]}, "run_times": {"this_property": ["G₀W₀@r²SCAN quasiparticle energies with their ground state, 3 runs (24 atoms): from 45 s (4 k-points, 1,159 bands, 100 eV screening cutoff) to 1.9 min (9 k-points, 1,159 bands, 100 eV screening cutoff) on 4 vCPUs (AMD EPYC), summing to 3.9 min.", "G₀W₀@r²SCAN quasiparticle energies with their ground state, 2 runs (24 atoms): 70 s (4 k-points, 2,391 bands, 165 eV screening cutoff) and 1.7 min (18 k-points, 1,159 bands, 100 eV screening cutoff) on 16 vCPUs (AMD EPYC).", "G₀W₀@r²SCAN quasiparticle energies with their ground state (24 atoms, 4 k-points, 4,611 bands, 260 eV screening cutoff): 5.4 min on 60 vCPUs (Intel Xeon).", "r²SCAN single point with band energies (24 atoms, 32 k-points, bands at 4 k-points): 17 s on 4 vCPUs (AMD EPYC).", "r²SCAN+SOC single point with band energies (24 atoms, 32 k-points, with a search for the band edges over many further k-points): 29 s on 16 vCPUs (AMD EPYC).", "Together these used 6.6 vCPU-hours."]}}